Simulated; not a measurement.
{"formula": "In3TeBr7", "space_group": "Cm", "property": "relaxed structure and formation energy", "method": {"name": "r²SCAN+rVV10", "program": "dft", "known_error": "On layered crystals in our tests, it missed measured formation enthalpies by 0.08 eV per atom and volumes by 1.9% on average. Its competing phases and elements may have used any of our builds. Put on one zero, their energies agreed within 0.13 meV per atom in nine of ten, but about one magnetic run in fifty ended in another state."}, "notes": ["A learned potential took the relaxation's first steps, and DFT finished it. No distortion of lower symmetry was looked for, except any that an order of spins or orbitals brings, so the crystal may be unstable against one.", "The values with spin–orbit coupling rest on a further run, with no atom moved. All the others leave it out.", "The hull is built from a list of measured and predicted phases of these elements, in the same method. Most of those were relaxed by a learned potential and then loosely by DFT, which in a few left the potential's cell as it was.", "A label such as In1 counts that element's sites, in the structure's order.", "The formation energy is relative to fcc In, trigonal Te and solid Br₂.", "Our list of phases has no other structure of this formula, so none was compared.", "The gap of a halide in r²SCAN+rVV10 is typically 25 to 35% too narrow, by our tests.", "With spin–orbit coupling a gap in r²SCAN+rVV10 is usually too narrow, so it needn't be nearer the real one than the gap without."], "values": {"formation_energy_eV_per_atom": -0.895, "energy_above_hull_meV_per_atom": 25, "cohesive_energy_eV_per_atom": 2.79, "band_gap_eV": 2.15, "gap_is_direct": false, "least_direct_gap_eV": 2.17, "density_g_per_cm3": 4.97, "volume_Å3_per_atom": 31.33, "magnetic_order": "none", "formation_energy_with_spin_orbit_eV_per_atom": -0.892, "band_gap_with_spin_orbit_eV": 2.03, "least_direct_gap_with_spin_orbit_eV": 2.04, "dimensions_of_bonding": 2, "is_polar": true, "nearest_neighbours_Å": {"In–Br": 2.69, "In–Te": 2.82}, "neighbours": {"In1 and In2": "5 Br at 2.69 to 2.88 Å and 1 Te at 2.82 Å [InBr₅Te octahedron, angles 84 to 94°]", "Te": "3 In at 2.82 Å", "Br1, Br3, Br4 and Br5": "2 In at 2.69 to 2.74 Å (87 to 100° apart)", "Br2": "3 In (1 at 2.85 and 2 at 2.88 Å)"}, "shortest_distances_of_other_pairs_Å": {"In–In": 3.76}, "lowest_mixture_of_other_formulas": [{"formula": "InBr3", "space_group": "C2/m", "share_of_atoms": 0.727, "formation_energy_eV_per_atom": -1.007, "structure_is_from": "the Materials Project"}, {"formula": "InTeBr", "space_group": "P2_1/c", "share_of_atoms": 0.273, "formation_energy_eV_per_atom": -0.687, "structure_is_from": "the Materials Project"}], "energy_above_that_mixture_meV_per_atom": 25}, "structure": {"cell": {"a": 13.692, "b": 7.902, "c": 9.307, "beta": 136.8}, "sites": [["In", "2a", 0, 0, 0], ["In", "4b", 0.2376, 0.2382, 0.9952], ["Te", "2a", 0.2975, 0, 0.2768], ["Br", "2a", 0.1926, 0, 0.74], ["Br", "2a", 0.7031, 0, 0.7457], ["Br", "2a", 0.7689, 0, 0.211], ["Br", "4b", 0.0163, 0.2446, 0.2192], ["Br", "4b", 0.45, 0.2595, 0.7417]], "relaxed_in": "r²SCAN+rVV10", "before_relaxation": {"source": "a calculated one from the Alexandria database", "space_group": "Cm", "cell": {"a": 13.981, "b": 8.058, "c": 9.911, "beta": 134.76}, "sites": [["In", "2a", 0, 0, 0], ["In", "4b", 0.2383, 0.2378, 0.9997], ["Te", "2a", 0.2874, 0, 0.2578], ["Br", "2a", 0.2009, 0, 0.766], ["Br", "2a", 0.7111, 0, 0.7696], ["Br", "2a", 0.7645, 0, 0.1984], ["Br", "4b", 0.0055, 0.2412, 0.1997], ["Br", "4b", 0.4623, 0.261, 0.7663]]}}, "notes_on_the_results": {"notes": ["Through its 1 Te and 5 Br, each In shares edges with 4 In.", "The strongest bonds, judged by their lengths, form layers, and the shortest contact between those is Te–Br at 3.76 Å.", "No moments survive from a start with parallel spins.", "The band gap is indirect, from the zone-boundary point k = (0, 0, 0.5) to Γ. The least direct gap lies at Γ. Here k is in the reciprocal axes of the conventional cell."]}, "run_times": {"relaxation_and_ground_state": ["The learned potential PET-MAD, first guess at the structure, which DFT may not use (11 atoms): 12 s on 4 vCPUs (AMD EPYC).", "r²SCAN+rVV10 single point, 2 runs (11 atoms): 17 s (24 k-points) and 28 s (3×3×3 k-mesh, spin-polarised) on 4 vCPUs (Intel Xeon).", "r²SCAN+rVV10 relaxation, 2 runs (11 atoms): 14 s (108 k-points, 2 steps) and 24 s (3×3×3 k-mesh, 8 steps) on 16 vCPUs (Intel Xeon).", "r²SCAN+rVV10 single point with band energies (11 atoms, 3×3×3 k-mesh, bands at 75 k-points): 25 s on 16 vCPUs (Intel Xeon).", "r²SCAN+rVV10 single point with band energies, 2 runs (11 atoms, 3×3×3 k-mesh): 21 s (bands at 26 k-points) and 23 s (bands at 15 k-points) on 4 vCPUs (Intel Xeon).", "r²SCAN+rVV10+SOC single point with band energies, 2 runs (11 atoms, 24 k-points): 20 s (bands at 9 k-points) and 31 s (with a search for the band edges over many further k-points) on 16 vCPUs (Intel Xeon).", "Together these used 37 vCPU-minutes."]}}